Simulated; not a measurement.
{"formula": "V4MoSb4", "space_group": "I4/m", "property": "magnetocrystalline anisotropy and orbital moments", "method": {"name": "r²SCAN with spin–orbit coupling, in the projected form, by second variation, summed by tetrahedra, without the spins' canting", "program": "dft", "known_error": "On 20 ferromagnetic metals in our tests, given their measured structures and orders, it had the measured easy direction for 16 and the anisotropy constant within a factor of two for 10, but another order can reverse its sign. r²SCAN has no unique form for spins that can tilt. On 60 random magnets with small cells, in the DFT code but with smearing, older PAW data and coarser k-meshes, the spin–orbit part in its multicollinear form, which we trust less, differed from the projected form's by a median of 21%, and had the other sign for 6."}, "notes": ["The anisotropy is for 0 K, and includes the dipolar energy. We haven't tested the orbital moments against measurements.", "The remaining notes are on the crystal's structure and ground state.", "r²SCAN can give a metal moments that are too large, or that the real one lacks, and can choose the wrong order."], "values": {"anisotropy_constant_MJ_per_m3": -0.24, "anisotropy_energy_meV_per_magnetic_atom": -0.066, "easy_plane_at_right_angles_to": "c", "direction_is_clear_of_the_k_point_error": true, "orbital_moments_μB": {"spins along c": {"V": -0.02, "Mo": -0.001}, "spins along a": {"V": -0.02, "Mo": -0.008}}}, "structure": {"cell": {"a": 10.113, "c": 3.444}, "sites": [["V", "8h", 0.3166, 0.3895, 0], ["Mo", "2a", 0, 0, 0], ["Sb", "8h", 0.067, 0.287, 0]], "relaxed_in": "r²SCAN", "starting_structure": "a calculated one, made by putting other elements into a structure from the Materials Project or the Crystallography Open Database and relaxing it with the learned potential PET-OMat"}, "ground_state": {"method": "r²SCAN", "program": "dft", "energy_above_hull_meV_per_atom": 60, "magnetic_order": "antiferromagnetic"}, "notes_on_the_results": {"notes": ["In the calculated order, spins are parallel out to 3.44 Å, and opposed in all of the V–V pairs at 3.57 Å and in none at 4.33 Å. The real crystal's pattern can be another.", "Spin–orbit coupling is added to the collinear state by second variation. In r²SCAN the spin moments within atomic spheres are V ±1.45, Mo ±0.69 μB. The magnetic atoms are taken to be those of V.", "The spins lie in the plane at right angles to c. Along c they cost 0.066 meV per magnetic atom more, so K = −0.240 MJ/m³, to within about 0.024 from the k-points and how they are summed.", "In meV per magnetic atom, the energy along a less that along c is made of −0.074 from spin–orbit coupling in second variation with smearing, +0.002 from removing the smearing and +0.006 from the dipolar fields between the atoms (without a sample's shape). Half the change in each element's spin–orbit energy is V −0.072, Mo −0.015, Sb +0.007. That splits what two elements cause together equally between them, and would add up to the first part if second order were exact.", "Orbital moments are means over a site's atoms, projected on orthogonalised (Löwdin) atomic orbitals, in second variation, and positive where parallel to the atom's spin.", "The dipolar part is summed over the spin density of the run without spin–orbit coupling. It leaves out each atom's field on itself, taking an atom to be all the points that lie nearest to it.", "In its projected form, r²SCAN sees the spin density only along the direction that is being tested, so a tilt of the spins away from that direction has no exchange field. Symmetry lets the spins cant when they lie along some of these directions. The projected form leaves out the energy of that canting, which can exceed the whole anisotropy, and reverse its sign.", "The finest k-mesh has 864 points. The directions' energies are summed on it by tetrahedra, which have no smearing but converge more slowly with the k-mesh. The density, the spin and orbital moments and the elements' shares have a Gaussian smearing of 0.1 eV. The PAW data and the cutoff, of 495 eV, are the defaults of the DFT code."]}, "run_times": {"this_property": ["r²SCAN single point (18 atoms, 108 k-points, spin-polarised): 15 s on 8 vCPUs (Intel Xeon).", "NumPy and SciPy, dipolar sum over the spin density: 5 s on 8 vCPUs (Intel Xeon).", "r²SCAN single point with force-theorem magnetic anisotropy, continued from the converged state (18 atoms, 108 k-points, 864-point k-mesh for the non-self-consistent bands, spin-polarised): 3.1 min on 8 vCPUs (Intel Xeon).", "Together these used 28 vCPU-minutes."]}}